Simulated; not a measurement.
{"formula": "Rb2PtAs2S6", "space_group": "P-3", "property": "orbital make-up of the electronic states", "method": {"name": "r²SCAN+rVV10, with Löwdin's projections of the states", "program": "our DFT code", "known_error": "In our tests on 61 crystals, our DFT code and VASP agreed within 0.05 eV on a centre and 1 point on a share nine times in ten, but another choice of orbitals often changes a share by 10 to 60% of itself, and typically moves a centre by 0.1 eV, or by 0.3 for an early metal's d and 0.7 for a metal's p."}, "notes": ["Our DFT code projects the states on free atoms' orbitals, made orthogonal by Löwdin's method, and our own script averages over energy, so counts and shares are approximate.", "A shell's centre is the mean energy of the middle 80% of its filled states, over all its element's atoms, and its marks are the means around their 10% and 90% points. Its count includes its share of the bonds, so a formally empty shell has one too.", "Energies are from the valence-band top, and states are counted down to −12 eV, or −17 for Rb 4p, As 4s, As 4p and S 3p. A shell may have gaps between its marks, so its centre is a mean and needn't be a level. Weight in a distant band can pull a mark far out, and the centre too.", "The shares of the highest filled and the lowest empty state are means over any states that are degenerate with them. Those within 0.3 eV can differ, since a flatter band nearby can outweigh that state.", "The rest of the states lies in shells that aren't named, such as most elements' outer s, or in no orbital, as between the atoms. Most metals' empty p shells aren't projected on, so their neighbours' counts and shares take in part of that weight.", "These states are calculated without spin–orbit coupling, which would split Pt 5d and Rb 4p."], "caution": "The crystal's structure or ground state is in some doubt; see the notes after the results.", "structure": {"cell": {"a": 6.533, "c": 7.361}, "sites": [["Rb", "2d", "1/3", "2/3", 0.4124], ["Pt", "1a", 0, 0, 0], ["As", "2d", "1/3", "2/3", 0.9556], ["S", "6g", 0.1164, 0.3273, 0.7978]], "relaxed_in": "r²SCAN+rVV10", "starting_structure": "a calculated one, made by putting other elements into a structure from the Materials Project or the Crystallography Open Database and relaxing it with the learned potential PET-OMat"}, "values": {"filled_shells": {"Rb 4p": {"electrons_per_atom": 6.0, "centre_eV": -10.9, "lower_mark_eV": -11.0, "upper_mark_eV": -10.7}, "Pt 5d": {"electrons_per_atom": 8.2, "centre_eV": -4.3, "lower_mark_eV": -5.8, "upper_mark_eV": -1.6}, "As 4s": {"electrons_per_atom": 1.7, "centre_eV": -10.64, "lower_mark_eV": -15.1, "upper_mark_eV": -3.1}, "As 4p": {"electrons_per_atom": 2.8, "centre_eV": null, "lower_mark_eV": null, "upper_mark_eV": -1.4}, "S 3p": {"electrons_per_atom": 4.6, "centre_eV": -2.84, "lower_mark_eV": -6.3, "upper_mark_eV": -0.8}}, "shares_within_0.3_eV_of_the_valence_band_top_percent": {"S 3p": 87, "Pt 5d": 4, "As 4s": 3, "As 4p": 3, "the rest": 2}, "shares_within_0.3_eV_of_the_conduction_band_bottom_percent": {"S 3p": 53, "Pt 5d": 30, "As 4p": 2, "As 4s": 1, "the rest": 14}, "shares_of_the_highest_filled_state_percent": {"S 3p": 85, "Pt 5d": 7, "As 4s": 5, "As 4p": 2, "the rest": 1}, "shares_of_the_lowest_empty_state_percent": {"S 3p": 52, "Pt 5d": 31, "As 4p": 1, "As 4s": 1, "the rest": 15}}, "ground_state": {"method": "r²SCAN+rVV10", "program": "our DFT code", "energy_above_hull_meV_per_atom": 8, "magnetic_order": "none"}, "notes_on_the_results": {"notes": ["Part of As 4p lies far down, among the s bands, which pull its lower mark down to −12.7 eV, and can pull its centre too, which comes out at −4.72 eV, so neither is given as a value.", "The highest energy at which Rb 4p holds most of the states is −10.69 eV, and the next band begins 0.50 eV above that.", "The remaining notes are on the crystal's structure and ground state.", "At its size, the gap in r²SCAN+rVV10 is typically 20 to 40% too narrow, by our tests, and can be under half the real one."]}, "run_times": {"this_property": ["Our DFT code, r²SCAN+rVV10 single point with density of states (11 atoms, 100 k-points, 800-point k-mesh for the density of states): 19 s on 16 vCPUs (AMD EPYC)."]}}